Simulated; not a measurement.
{"formula": "CuCd2(PO4)2", "space_group": "P-1", "property": "band gap and magnetic moments under pressure", "method": {"name": "r²SCAN, from cells of slightly less and more volume with the shape and atoms relaxed, at 0 K", "program": "dft", "known_error": "In our tests of r²SCAN on nine mostly stiff crystals without moments, the gap's dE/d ln V was on average 1.0 eV from the measured one and its dE/dP 7 meV per GPa, though a soft crystal's error per GPa can be many times that, and those tests say nothing of a magnet's slopes."}, "notes": ["The remaining notes are on the crystal's structure and ground state.", "r²SCAN can choose the wrong magnetic order, or give one to a crystal that really has none."], "caution": "Some of these results are doubtful; see the notes after them.", "values": {"gap_slope_with_pressure_meV_per_GPa": 8.5, "gap_slope_with_log_volume_eV": -0.65, "least_direct_gap_slope_with_log_volume_eV": -0.88, "log_moment_slope_with_log_volume": 0.07, "hydrostatic_bulk_modulus_GPa": 76.6}, "structure": {"cell": {"a": 4.784, "b": 5.618, "c": 6.752, "alpha": 74.44, "beta": 86.59, "gamma": 70.13}, "sites": [["Cu", "1a", 0, 0, 0], ["Cd", "2i", 0.2964, 0.2813, 0.3096], ["P", "2i", 0.3726, 0.3171, 0.787], ["O", "2i", 0.204, 0.6028, 0.6767], ["O", "2i", 0.2301, 0.2236, 0.9929], ["O", "2i", 0.3091, 0.6941, 0.1621], ["O", "2i", 0.3801, 0.1333, 0.6519]], "relaxed_in": "r²SCAN", "starting_structure": "a measured one from the Crystallography Open Database"}, "ground_state": {"method": "r²SCAN", "program": "dft", "energy_above_hull_meV_per_atom": 0, "band_gap_eV": 1.86, "magnetic_order": "antiferromagnetic"}, "notes_on_the_results": {"notes": ["With 2% less and more volume (steps of 0.02 in ln V), and the shape and atoms relaxed, in the same magnetic order, the pressure changes by +1.57 and −1.49 GPa, which is a bulk modulus of 76.6 GPa. Each 1% of volume changes a by 0.43%, b by 0.37% and c by 0.29%, and the angles too.", "The r²SCAN gap changes by +12 meV when squeezed and by −14 meV when stretched, so dE/d ln V is −0.65 eV and dE/dP is 8.5 meV per GPa.", "The least direct gap changes by +17 meV when squeezed and by −18 meV when stretched, so its dE/d ln V is −0.88 eV and its dE/dP is 11.5 meV per GPa.", "The integral of the spin density's size, which is 0.09 μB per atom, changes by −0.14% when squeezed and by +0.14% when stretched, so d ln m/d ln V is 0.07.", "A slope of under 1 eV in the volume is within the method's error, so even its sign is unsure.", "The remaining notes are on the crystal's structure and ground state.", "Without a U, the gap in r²SCAN of a compound with moments on an open d shell can be several times too narrow."]}, "run_times": {"this_property": ["r²SCAN relaxation in a fixed cell, 11 runs (26 atoms, 140 k-points, spin-polarised): from 28 s (2 steps) to 2.1 min (6 steps) on 16 vCPUs (AMD EPYC), summing to 13 min.", "r²SCAN single point with band energies, 3 runs (26 atoms, 140 k-points, bands at 85 k-points, spin-polarised): 33 to 50 s each on 16 vCPUs (AMD EPYC), summing to 2.1 min.", "Together these used 4.0 vCPU-hours."]}}